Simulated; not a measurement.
{"formula": "LaRhCuGa2", "space_group": "P4/nmm", "property": "relaxed structure and formation energy", "method": {"name": "r²SCAN", "program": "dft", "known_error": "On alloys and other crystals with few anions or none in our tests, it missed measured formation enthalpies by 0.05 eV per atom and volumes by 1.5% on average. Its competing phases and elements may have used any of our builds. Put on one zero, their energies agreed within 0.13 meV per atom in nine of ten, but about one magnetic run in fifty ended in another state."}, "notes": ["A learned potential took the relaxation's first steps, and DFT finished it. No distortion of lower symmetry was looked for, except any that an order of spins or orbitals brings, so the crystal may be unstable against one.", "The hull is built from a list of measured and predicted phases of these elements, in the same method. Most of those were relaxed by a learned potential and then loosely by DFT, which in a few left the potential's cell as it was.", "In our tests the cohesive energies of 22 transition metals missed by 0.4 eV per atom on average, and a compound carries its elements' errors in proportion.", "The states at the Fermi level are averaged over about 0.1 eV.", "A label such as Ga1 counts that element's sites, in the structure's order.", "The formation energy is relative to double hcp La, fcc Rh, fcc Cu and α-Ga.", "Our list of phases has no other structure of this formula, so none was compared."], "values": {"formation_energy_eV_per_atom": -0.694, "energy_above_hull_meV_per_atom": 1, "cohesive_energy_eV_per_atom": 4.48, "band_gap_eV": 0.0, "states_at_fermi_level_per_eV_per_atom": 0.5, "unenhanced_sommerfeld_coefficient_mJ_per_K2_per_mol_of_atoms": 1.17, "density_g_per_cm3": 8.0, "volume_Å3_per_atom": 18.46, "magnetic_order": "none", "dimensions_of_bonding": 3, "is_polar": false, "nearest_neighbours_Å": {"Cu–Ga": 2.48, "Rh–Ga": 2.48, "La–Rh": 3.26}, "neighbours": {"La": "4 Rh at 3.26 Å, 8 Ga (4 at 3.28 and 4 at 3.32 Å) and 4 Cu at 3.30 Å", "Rh": "4 Ga at 2.48 Å, 4 Rh at 3.05 Å and 4 La at 3.26 Å [distorted cuboctahedron]", "Cu": "5 Ga (1 at 2.48 and 4 at 2.50 Å) and 4 La at 3.30 Å", "Ga1": "4 Cu at 2.50 Å, 4 Ga at 3.05 Å and 4 La at 3.32 Å", "Ga2": "1 Cu at 2.48 Å, 4 Rh at 2.48 Å and 4 La at 3.28 Å"}, "shortest_distances_of_other_pairs_Å": {"Cu–Cu": 3.96}, "lowest_mixture_of_other_formulas": [{"formula": "LaRh2Ga2", "space_group": "I4/mmm", "share_of_atoms": 0.5, "formation_energy_eV_per_atom": -0.9, "structure_is_from": "OQMD"}, {"formula": "LaGa2", "space_group": "P6/mmm", "share_of_atoms": 0.3, "formation_energy_eV_per_atom": -0.819, "structure_is_from": "the Materials Project"}, {"formula": "Cu", "share_of_atoms": 0.2}], "energy_above_that_mixture_meV_per_atom": 1}, "structure": {"origin_choice": 2, "cell": {"a": 4.309, "c": 9.941}, "sites": [["La", "2c", 0.25, 0.25, 0.2459], ["Rh", "2a", 0.75, 0.25, 0], ["Cu", "2c", 0.25, 0.25, 0.6271], ["Ga", "2b", 0.75, 0.25, 0.5], ["Ga", "2c", 0.25, 0.25, 0.8763]], "relaxed_in": "r²SCAN", "before_relaxation": {"source": "a calculated one from the Open Quantum Materials Database", "space_group": "P4/nmm", "origin_choice": 2, "cell": {"a": 4.317, "c": 10.068}, "sites": [["La", "2c", 0.25, 0.25, 0.245], ["Rh", "2a", 0.75, 0.25, 0], ["Cu", "2c", 0.25, 0.25, 0.6294], ["Ga", "2b", 0.75, 0.25, 0.5], ["Ga", "2c", 0.25, 0.25, 0.8738]]}}, "notes_on_the_results": {"notes": ["The relaxed crystal is itself among the listed phases, one from OQMD.", "No lower state came from starting with parallel or opposed spins."]}, "run_times": {"relaxation_and_ground_state": ["The learned potential PET-MAD, first guess at the structure, which DFT may not use (10 atoms): 15 s on 4 vCPUs (Intel Xeon).", "r²SCAN single point, 8 runs (10 atoms): from 9 s (192 k-points, light settings) to 22 s (192 k-points, spin-polarised, light settings) on 4 vCPUs (AMD EPYC), summing to 2.1 min.", "r²SCAN single point, 4 runs (20 atoms, spin-polarised, light settings): from 14 s (98 k-points) to 22 s (96 k-points) on 16 vCPUs (AMD EPYC), summing to 65 s.", "r²SCAN relaxation, 2 runs (10 atoms, 6 steps): 12 s (216 k-points) and 13 s (486 k-points) on 16 vCPUs (AMD EPYC).", "r²SCAN single point with band energies (10 atoms, 256 k-points, bands at 126 k-points): 10 s on 16 vCPUs (AMD EPYC).", "Together these used 36 vCPU-minutes."]}}